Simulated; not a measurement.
{"formula": "Pr3RuO7", "space_group": "Amm2", "property": "band gap and magnetic moments under pressure", "method": {"name": "r²SCAN, from cells of slightly less and more volume with the shape and atoms relaxed, at 0 K", "program": "our DFT code", "known_error": "In our tests of r²SCAN on nine mostly stiff crystals without moments, the gap's dE/d ln V was on average 1.0 eV from the measured one and its dE/dP 7 meV per GPa, though a soft crystal's error per GPa can be many times that, and those tests say nothing of a magnet's slopes; none of those tests used our PAW files with 4f in the core."}, "notes": ["The remaining notes are on the crystal's structure and ground state.", "Pr is calculated as trivalent, with its 4f electrons held in the core, so their moment and levels are left out. Its PAW file is pslibrary's, regenerated with an added f projector that was set by agreement with VASP.", "Pr's filled 4f level can really lie above the anions' bands, and narrow the gap greatly.", "r²SCAN can choose the wrong magnetic order, or give one to a crystal that really has none."], "caution": "Some of these results are doubtful; see the notes after them.", "values": {"gap_slope_with_pressure_meV_per_GPa": null, "gap_slope_with_log_volume_eV": null, "least_direct_gap_slope_with_log_volume_eV": null, "log_moment_slope_with_log_volume": 0.04, "hydrostatic_bulk_modulus_GPa": 91.3}, "structure": {"cell": {"a": 7.563, "b": 11.047, "c": 7.537}, "sites": [["Pr", "4c", 0.2476, 0, 0], ["Pr", "4d", 0, 0.2177, 0.3402], ["Pr", "4e", 0.5, 0.2241, 0.7189], ["Ru", "4c", 0.2515, 0, 0.533], ["O", "2a", 0, 0, 0.4578], ["O", "2b", 0.5, 0, 0.6184], ["O", "4d", 0, 0.1329, 0.058], ["O", "4e", 0.5, 0.1306, 0], ["O", "8f", 0.2107, 0.124, 0.7196], ["O", "8f", 0.2938, 0.1259, 0.3618]], "relaxed_in": "r²SCAN", "starting_structure": "a measured one from the Crystallography Open Database"}, "ground_state": {"method": "r²SCAN", "program": "our DFT code", "energy_above_hull_meV_per_atom": 0, "band_gap_eV": 1.25, "magnetic_order_without_4f_moments": "antiferromagnetic"}, "notes_on_the_results": {"notes": ["With 2% less and more volume (steps of 0.02 in ln V), and the shape and atoms relaxed, in the same magnetic order, the pressure changes by +1.80 and −1.85 GPa, which is a bulk modulus of 91.3 GPa. Each 1% of volume changes a by 0.17%, b by −0.08% and c by 0.91%.", "The r²SCAN gap changes by +24 meV when squeezed and by −9 meV when stretched. Those make no single slope. The squeezed side alone gives a dE/d ln V of −1.19 eV and the stretched side −0.46, and neither counts as a result.", "The least direct gap changes by +33 meV when squeezed and by −13 meV when stretched. Those make no single slope. The squeezed side alone gives a dE/d ln V of −1.65 eV and the stretched side −0.64, and neither counts as a result.", "The integral of the spin density's size, which is 0.27 μB per atom, changes by −0.05% when squeezed and by +0.11% when stretched, so d ln m/d ln V is 0.04.", "The remaining notes are on the crystal's structure and ground state.", "The crystal's relaxation began in space group Cmcm with 22 atoms in the primitive cell, and didn't keep that symmetry.", "The pattern of the opposed spins is in doubt, since the order that was lowest in rougher runs seems to lack a change of structure by which the ground state gained.", "Without a U, the gap in r²SCAN of a compound with moments on an open d shell can be several times too narrow.", "The ground state leaves out spin–orbit coupling, which is strong on Ru, and can change or remove the moments, and with them the order and any gap."]}, "run_times": {"this_property": ["Our DFT code, r²SCAN relaxation in a fixed cell, 9 runs (44 atoms, 75 k-points, spin-polarised): from 3.4 min (4 steps) to 6.9 min (6 steps) on 16 vCPUs (AMD EPYC), summing to 48 min.", "Our DFT code, r²SCAN single point with band energies, 3 runs (44 atoms, 75 k-points, bands at 41 k-points, spin-polarised): 2.7 to 3.1 min each on 16 vCPUs (AMD EPYC), summing to 8.5 min.", "Together these used 15 vCPU-hours."]}}